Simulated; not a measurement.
{"formula": "C17H10Br2O4S", "space_group": "P-1", "property": "relaxed structure and formation energy", "method": {"name": "r²SCAN+rVV10", "program": "dft", "known_error": "On molecular and organic crystals with hydrogen in our tests, none with a Hubbard U, it put 14 formation energies 0.1 eV per atom below their measured enthalpies, and made volumes 5% too small, on average. Its competing phases and elements may have used any of our builds. Put on one zero, their energies agreed within 0.13 meV per atom in nine of ten, but about one magnetic run in fifty ended in another state."}, "notes": ["The hull is built from a list of measured and predicted phases of these elements, in the same method. Most of those were relaxed by a learned potential and then loosely by DFT, which in a few left the potential's cell as it was.", "The formation energy leaves out zero-point energy, which matters with so much hydrogen.", "The cohesive energy is relative to free atoms, and not to free molecules.", "An organic compound can lie far above the hull and still keep, since its bonds change only over high barriers.", "The groups are judged by their atoms' distances, and leave out bonds to metals.", "A label such as C1 counts that element's sites, in the structure's order.", "The formation energy is relative to graphite, H₂ molecules, O₂ molecules, orthorhombic S₈ and solid Br₂.", "Our list of phases has no other structure of this formula, so none was compared.", "In a crystal of molecules, the gap in r²SCAN+rVV10 was typically 35 to 45% narrower than by G₀W₀ in our tests."], "values": {"formation_energy_eV_per_atom": -0.131, "energy_above_hull_meV_per_atom": 307, "cohesive_energy_eV_per_atom": 5.19, "band_gap_eV": 3.0, "gap_is_direct": true, "least_direct_gap_eV": 3.0, "density_g_per_cm3": 1.99, "volume_Å3_per_atom": 11.52, "magnetic_order": "none", "covalent_groups_of_non_metals_per_formula_unit": {"C17H10Br2O4S": 1}, "dimensions_of_bonding": 0, "is_polar": false, "nearest_neighbours_Å": {"C–H": 1.08, "C–O": 1.23, "C–C": 1.34, "O–S": 1.45, "C–Br": 1.89}, "neighbours": {"C1 and C5": "1 O at 1.23 to 1.36 Å and 2 C at 1.39 to 1.47 Å", "C2 and C7": "3 C at 1.37 to 1.47 Å", "C3, C4, C8, C9, C11, C14, C15 and C17": "1 H at 1.08 to 1.09 Å and 2 C at 1.34 to 1.44 Å (C–C–C 119 to 125°)", "C6": "1 H at 1.08 Å, 1 C at 1.34 Å and 1 S at 1.74 Å (C–C–S 121°)", "C10 and C16": "2 C at 1.38 to 1.40 Å (122° apart) and 1 Br at 1.89 to 1.90 Å", "C12": "1 H at 1.09 Å, 1 O at 1.32 Å and 1 C at 1.37 Å (O–C–C 125°)", "C13": "2 C at 1.39 Å (121° apart) and 1 S at 1.77 Å", "H1, H2, H3, H4, H5, H6, H7, H8, H9 and H10": "1 C at 1.08 to 1.09 Å", "O1 and O4": "1 S at 1.45 Å", "O2": "1 C at 1.23 Å", "O3": "2 C at 1.32 and 1.36 Å (119° apart)", "S": "2 O at 1.45 Å (120° apart) and 2 C at 1.74 and 1.77 Å", "Br1 and Br2": "1 C at 1.89 to 1.90 Å"}, "lowest_mixture_of_other_formulas": [{"formula": "C", "share_of_atoms": 0.5}, {"formula": "(H3O)Br·2H2O", "space_group": "Cc", "share_of_atoms": 0.324, "formation_energy_eV_per_atom": -0.978, "structure_is_from": "the Materials Project"}, {"formula": "(H3O)Br", "space_group": "R3m", "share_of_atoms": 0.147, "formation_energy_eV_per_atom": -0.827, "structure_is_from": "the Materials Project"}, {"formula": "S", "share_of_atoms": 0.029}], "energy_above_that_mixture_meV_per_atom": 307}, "structure": {"cell": {"a": 6.786, "b": 10.221, "c": 11.558, "alpha": 89.95, "beta": 99.71, "gamma": 97.39}, "sites": [["C", "2i", 0.0144, 0.2092, 0.4775], ["C", "2i", 0.0396, 0.121, 0.3821], ["C", "2i", 0.0792, 0.9508, 0.1999], ["C", "2i", 0.0882, 0.9833, 0.8102], ["C", "2i", 0.1048, 0.8981, 0.7195], ["C", "2i", 0.1135, 0.5929, 0.3636], ["C", "2i", 0.1673, 0.7253, 0.548], ["C", "2i", 0.2094, 0.0548, 0.3907], ["C", "2i", 0.2184, 0.6298, 0.4701], ["C", "2i", 0.2278, 0.972, 0.3002], ["C", "2i", 0.2322, 0.6066, 0.0797], ["C", "2i", 0.2963, 0.7518, 0.652], ["C", "2i", 0.3308, 0.5585, 0.1834], ["C", "2i", 0.3435, 0.676, 0.0038], ["C", "2i", 0.3482, 0.3517, 0.8626], ["C", "2i", 0.4478, 0.3044, 0.966], ["C", "2i", 0.46, 0.4204, 0.7869], ["H", "2i", -0.0193, 0.6352, 0.3244], ["H", "2i", 0.0693, 0.589, 0.0568], ["H", "2i", 0.0962, 0.8845, 0.1301], ["H", "2i", 0.2059, 0.9969, 0.8868], ["H", "2i", 0.1854, 0.3342, 0.8415], ["H", "2i", 0.268, 0.7113, 0.9221], ["H", "2i", 0.3234, 0.0713, 0.4688], ["H", "2i", 0.3533, 0.5845, 0.5023], ["H", "2i", 0.385, 0.4562, 0.705], ["H", "2i", 0.4342, 0.7075, 0.6752], ["O", "2i", 0.0059, 0.4051, 0.2104], ["O", "2i", 0.1362, 0.225, 0.5697], ["O", "2i", 0.2713, 0.8339, 0.7354], ["O", "2i", 0.3221, 0.3977, 0.3568], ["S", "2i", 0.1876, 0.4724, 0.2806], ["Br", "2i", 0.2925, 0.2102, 0.0684], ["Br", "2i", 0.4604, 0.8853, 0.3117]], "relaxed_in": "r²SCAN+rVV10", "before_relaxation": {"source": "a measured one from the Crystallography Open Database", "space_group": "P-1", "cell": {"a": 6.761, "b": 10.719, "c": 11.744, "alpha": 91.2, "beta": 99.1, "gamma": 97.71}, "sites": [["C", "2i", 0.0081, 0.2156, 0.4748], ["C", "2i", 0.0365, 0.1291, 0.3797], ["C", "2i", 0.0776, 0.9654, 0.2015], ["C", "2i", 0.0859, 0.9706, 0.8087], ["C", "2i", 0.1083, 0.8877, 0.7196], ["C", "2i", 0.1175, 0.595, 0.3651], ["C", "2i", 0.1681, 0.7208, 0.5499], ["C", "2i", 0.2013, 0.0627, 0.3893], ["C", "2i", 0.2171, 0.6276, 0.4696], ["C", "2i", 0.2219, 0.983, 0.3011], ["C", "2i", 0.2384, 0.6023, 0.0831], ["C", "2i", 0.2957, 0.7463, 0.6523], ["C", "2i", 0.3345, 0.5652, 0.1863], ["C", "2i", 0.346, 0.6657, 0.0086], ["C", "2i", 0.3472, 0.338, 0.8566], ["C", "2i", 0.4462, 0.3038, 0.9611], ["C", "2i", 0.4593, 0.405, 0.7838], ["H", "2i", 0.0027, 0.6359, 0.3365], ["H", "2i", 0.0941, 0.5817, 0.0639], ["H", "2i", 0.094, 0.9084, 0.1406], ["H", "2i", 0.1856, 0.9822, 0.8773], ["H", "2i", 0.2035, 0.315, 0.8359], ["H", "2i", 0.2793, 0.6912, 0.9362], ["H", "2i", 0.3008, 0.0732, 0.4581], ["H", "2i", 0.332, 0.5854, 0.4943], ["H", "2i", 0.394, 0.4325, 0.7119], ["H", "2i", 0.412, 0.7028, 0.6653], ["O", "2i", 0.012, 0.4161, 0.212], ["O", "2i", 0.1316, 0.2295, 0.5654], ["O", "2i", 0.2705, 0.8253, 0.7352], ["O", "2i", 0.326, 0.4106, 0.3523], ["S", "2i", 0.1935, 0.4809, 0.2804], ["Br", "2i", 0.2928, 0.2147, 0.0616], ["Br", "2i", 0.4473, 0.8954, 0.3119]]}}, "measured": ["Measured at 298 K: a = 6.761 Å, b = 10.719 Å, c = 11.744 Å, α = 91.20°, β = 99.10° and γ = 97.71° (Raju et al., Acta Crystallographica C, 1996; COD 2005418). The relaxed volume is 5.8% smaller. In the measured cell, the relaxed fractional coordinates put every atom but H within 0.17 Å of its measured place, and every H within 0.29 Å. A measured place of H is often rough, above all where it was found with X-rays, which hardly see H and put it too near the atom that it is bonded to."], "notes_on_the_results": {"notes": ["DFT reaches this structure both by itself and after a learned potential has taken the relaxation's first steps. No distortion of lower symmetry was looked for, except any that an order of spins or orbitals brings, so the crystal may be unstable against one.", "Its volume ends 6% smaller than in the measured structure from which it began. The calculation leaves out thermal and zero-point expansion.", "The strongest bonds, judged by their lengths, form separate C₁₇H₁₀O₄SBr₂ groups, and the shortest contact between those is H–H at 2.10 Å. Between atoms other than H it is O–O at 3.02 Å.", "No moments survive from a start with parallel spins.", "The band gap is direct, at the zone-boundary point k = (0.5, 0, −0.5). The conduction bands are as low at a point near k = (0.41, −0.23, 0.21), to within 0.01 eV. Here k is in the reciprocal axes of the conventional cell."]}, "run_times": {"relaxation_and_ground_state": ["The learned potential PET-MAD, first guess at the structure, which DFT may not use (68 atoms): 26 s on 4 vCPUs (Intel Xeon).", "r²SCAN+rVV10 single point, 2 runs (68 atoms, spin-polarised): 16 s (12 k-points) and 34 s (16 k-points) on 16 vCPUs.", "r²SCAN+rVV10 relaxation, 5 runs (68 atoms): from 9 s (16 k-points, 2 steps) to 64 s (12 k-points, 9 steps) on 16 vCPUs, summing to 2.9 min.", "r²SCAN+rVV10 single point with band energies, 3 runs (68 atoms, 16 k-points): from 11 s (bands at 15 k-points) to 68 s (bands at 75 k-points) on 16 vCPUs, summing to 1.7 min.", "Together these used 88 vCPU-minutes."]}}